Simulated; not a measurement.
{"material": "amorphous Ge₂₆Ag₇Se₄₅Te₂₂", "nominal_atomic_percent": {"Ag": 7.0, "Ge": 26.0, "Se": 45.0, "Te": 22.0}, "how_its_cells_were_made": "The learned potential PET-MAD-S 1.6 cooled 6 melts of about 100 atoms (starting temperature 1000 to 1100 K) at 7.5 to 8.3 K/ps, under 1 GPa and with its pressure corrected to DFT's, to 45% of their starting temperature, and then to 300 K in a few ps. VASP, in r²SCAN+rVV10 without spin, then relaxed each glass's atoms and volume at 0 K. The melts were cooled under a load, which was chosen to bring six trial glasses near their measured densities. So fast a quench leaves more disorder than a real glass has, and the composition may really crystallise or unmix.", "cells": 6, "density": {"method": "The volume that VASP's r²SCAN+rVV10 gave after the learned potential's quench.", "known_error": "It was about 4% under the measured density in 32 chalcogenide glasses and films.", "g_per_cm3": 5.03}, "thermal_conductivity": {"method": "Calculated by the harmonic theory of Allen and Feldman, in r²SCAN+rVV10 without spin, by our plane-wave PAW DFT code. That relaxed each cell's atoms again at its volume, to 0.003 eV/Å, and found its force constants by perturbation theory, at 420 eV and Γ. They were interpolated to 4×4×4 wavevectors, with the long-ranged forces of the Born charges. A mode's diffusivity sums its couplings to the others by the heat flux, and we gave that sum's delta function a Gaussian's standard deviation of 0.34 to 0.36 meV, which is four spacings of the lower half of the modes. The modes have Bose–Einstein statistics, and the structure is frozen at every temperature. Anharmonicity, the long free paths of sound waves, any electrons' heat and a film's interfaces are left out.", "known_error": "It usually reads low, and it failed its check on changes. For about 35 chalcogenide glasses and films at room temperature, it gave a median of about 0.75 of the measured value, and 0.6 to 1.15 for eight in ten. Most bulk selenides read about 0.7, as did Ge₂Sb₂Te₅, the best-measured film, while one laboratory's films and two Te-rich glasses mostly read high. It followed the changes among bulk Ge–Ga–Se glasses, but among like tellurides it did worse than assuming none. Other temperatures are unchecked, and many such glasses soften or crystallise below 600 K.", "numerical_tests": "In tests on about ten chalcogenide cells, another k-point moved the value at 300 K by up to 4%, and the recommended 500 eV by about 1% at most. Leaving out the Born charges' forces lowered it by 2 to 6%. VASP's force constants, with our own sum, gave 7% more in one cell. Twice the atoms moved GeSe₂'s by −1 ± 3%.", "at_300_k_w_per_m_k": 0.147, "its_standard_error_over_the_cells": 0.002, "by_cell_at_300_k_w_per_m_k": {"1": 0.147, "2": 0.148, "3": 0.139, "4": 0.157, "5": 0.148, "6": 0.145}, "thermal_diffusivity_at_300_k_mm2_per_s": 0.111, "by_temperature_w_per_m_k": {"100 K": 0.135, "150 K": 0.142, "200 K": 0.145, "250 K": 0.146, "300 K": 0.147, "400 K": 0.148, "500 K": 0.149, "600 K": 0.149}}, "minimum_thermal_conductivity": {"method": "Cahill and Pohl's formula, for comparison, with the speeds of sound from Voigt's averages of VASP's r²SCAN+rVV10 elastic constants. For those a learned potential proposed how the ions follow a strain.", "known_error": "It reads high. For about 35 chalcogenides, the value at 300 K was a median 1.3 times the measured one, and 1.1 to 2.1 for eight in ten. Such cells' Young's moduli average about 14% under the measured ones, so the speeds are probably a little low.", "longitudinal_and_transverse_speeds_km_per_s": [2.43, 1.31], "at_300_k_w_per_m_k": 0.29, "at_high_temperature_w_per_m_k": 0.29}, "thermodynamics": {"method": "Our harmonic sums over the same r²SCAN+rVV10 modes of our DFT code, at constant volume.", "known_error": "They weren't checked against measurements. They leave out anharmonicity, expansion, the glass transition and the configurational entropy.", "heat_capacity_j_per_g_k": {"100 K": 0.202, "150 K": 0.236, "200 K": 0.252, "250 K": 0.26, "300 K": 0.265, "400 K": 0.27, "500 K": 0.273, "600 K": 0.274}, "vibrational_entropy_at_300_k_j_per_k_and_mole_of_atoms": 43.2, "zero_point_energy_mev_per_atom": 24.3}, "vibrations": {"method": "Our sums over the same harmonic r²SCAN+rVV10 modes and Allen–Feldman diffusivities of our DFT code, with the cells pooled. A participation ratio is 1 where all atoms share a mode's energy equally.", "known_error": "They weren't checked against measurements. In four cells of various glasses, VASP's wavenumbers agreed within about 5 cm⁻¹ (root mean square). So small a cell describes the lowest band poorly, and overstates a localised mode's participation ratio.", "columns": ["per cent of the modes", "their mean diffusivity in mm²/s", "per cent of the conductivity at 300 K", "their mean participation ratio at Γ", "per cent of the infrared intensity at Γ, by the Born charges of every cell"], "by_wavenumber_per_cm": {"0 to 20": [2.3, 0.46, 10.2, 0.29, 0.2], "20 to 40": [9.9, 0.251, 23.6, 0.37, 1.7], "40 to 60": [12.1, 0.201, 23.0, 0.44, 3.0], "60 to 80": [11.5, 0.157, 17.0, 0.46, 3.9], "80 to 100": [10.4, 0.109, 10.6, 0.41, 4.8], "100 to 120": [8.6, 0.076, 6.1, 0.32, 5.1], "120 to 140": [5.7, 0.044, 2.3, 0.21, 4.7], "140 to 160": [4.9, 0.028, 1.2, 0.15, 5.9], "160 to 180": [5.4, 0.021, 1.0, 0.13, 6.4], "180 to 200": [4.3, 0.02, 0.7, 0.11, 7.4], "200 to 220": [4.8, 0.015, 0.6, 0.09, 9.2], "220 to 240": [4.9, 0.02, 0.9, 0.1, 12.3], "240 to 260": [5.0, 0.032, 1.3, 0.13, 14.6], "260 to 280": [4.4, 0.024, 0.9, 0.11, 9.1], "280 to 300": [4.1, 0.016, 0.5, 0.1, 7.3], "300 to 320": [1.7, 0.011, 0.2, 0.06, 4.2]}}, "dielectric_response": {"method": "Perturbation theory in r²SCAN+rVV10 by our DFT code, on one shifted k-point, with the ions' part from the harmonic modes at Γ. One soft mode can dominate that part in a cell, so these are medians over every cell.", "known_error": "These weren't checked against measurements, and defect levels in a quenched cell's gap can inflate them. In 99 chalcogenide cells the electronic constant was a median 6% above that of a method in VASP, and the static one 9%. In cells 1, 3, 4, 5 and 6, the program warned that the k-points may be too few for this response.", "electronic_dielectric_constant": 10.6, "static_dielectric_constant": 17.5, "mean_born_charges_e": {"Ag": 0.9, "Ge": 2.37, "Se": -1.49, "Te": -0.06}}, "run_times": ["r²SCAN+rVV10 relaxation, perturbation theory with a field and Allen–Feldman sums in our DFT code, 6 runs (99 to 101 atoms): 3,677 to 6,030 s each on 16 vCPUs (AMD EPYC)."]}